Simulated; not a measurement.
{"formula": "PbLuCuSe3", "space_group": "Cmcm", "property": "electric field gradients and quadrupole couplings", "method": {"name": "r²SCAN", "program": "dft", "known_error": "In our tests on 74 crystals, 83 quadrupole couplings of various elements lay typically 10% from the measured ones, and within 25% four times in five, though small ones can be far off."}, "notes": ["The gradients are for atoms at rest. Vzz is the tensor's principal value of largest size. A coupling is the size of eQVzz/h, for the isotope's tabulated quadrupole moment Q (Stone, IAEA, INDC(NDS)-0833, 2021). A site's number counts its element's sites in the structure's order.", "Spin–orbit coupling is left out, which can move the gradients at and beside Pb and Lu. In our tests it moved some heavy elements' by next to nothing, and Bi's in Bi₂Se₃ by over half.", "We haven't compared a gradient at Pb with measurement, so the known error doesn't cover it.", "The remaining notes are on the crystal's structure and ground state.", "r²SCAN puts Cu's and Ag's filled d levels too high, so such a compound's gap is typically 0.6 to 1.1 eV too narrow, and can close.", "With spin–orbit coupling a gap in r²SCAN is usually too narrow, so it needn't be nearer the real one than the gap without."], "values": {"sites": {"Pb": {"Vzz_1e21_V_per_m2": -8.4, "asymmetry": 0.66}, "Lu": {"Vzz_1e21_V_per_m2": 2.63, "asymmetry": 0.53, "isotope": "175Lu", "quadrupole_coupling_size_MHz": 222, "highest_NQR_line_MHz": 46.2}, "Cu": {"Vzz_1e21_V_per_m2": 1.32, "asymmetry": 0.47, "Vzz_axis": "along a", "isotope": "63Cu", "quadrupole_coupling_size_MHz": 7.02, "highest_NQR_line_MHz": 3.63}, "Se1": {"Vzz_1e21_V_per_m2": -10.8, "asymmetry": 0.06}, "Se2": {"Vzz_1e21_V_per_m2": 5.02, "asymmetry": 0.26}}}, "structure": {"cell": {"a": 4.012, "b": 13.524, "c": 10.418}, "sites": [["Pb", "4c", 0, 0.2432, 0.25], ["Lu", "4a", 0, 0, 0], ["Cu", "4c", 0, 0.5311, 0.25], ["Se", "4c", 0, 0.922, 0.25], ["Se", "8f", 0, 0.362, 0.5622]], "relaxed_in": "r²SCAN", "starting_structure": "a calculated one from the Materials Project"}, "ground_state": {"method": "r²SCAN", "program": "dft", "energy_above_hull_meV_per_atom": 0, "magnetic_order": "none"}, "notes_on_the_results": {"notes": ["By Löwdin's projections, Cu's d orbitals hold 9.79 electrons, and dxy + dx²−y² − (dxz + dyz)/2 − dz² is −0.01, with z along the axis of Vzz. These counts move charge from anions to cations, so they compare only between sites with like neighbours, and to about 0.03 electron. A positive imbalance makes Vzz more positive, but uneven p orbitals, which aren't counted, often outweigh it."]}, "run_times": {"this_property": ["r²SCAN single point with electric field gradients (12 atoms, 144 k-points): 31 s on 4 vCPUs (AMD EPYC).", "r²SCAN single point (12 atoms, 144 k-points): 45 s on 4 vCPUs (AMD EPYC).", "Together these used 5.1 vCPU-minutes."]}}